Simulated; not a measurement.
{"formula": "CeAu2In4", "space_group": "Pnma", "property": "a calculation that gave no result", "of": {"calculation": "magnetocrystalline anisotropy", "settings": {"functional": "r2SCAN", "self-consistent": false}}, "method": {"name": "magnetocrystalline anisotropy, for the crystal as relaxed in r²SCAN", "program": "dft"}, "notes": ["The remaining notes are on the crystal's structure and ground state.", "r²SCAN leaves the 4f electron of trivalent Ce at the Fermi level, which can make an insulator a metal. A partly filled 4f shell has several states in r²SCAN, and a calculation can end in one that is up to 0.1 eV per atom above the lowest.", "r²SCAN can give a metal moments that are too large, or that the real one lacks, and can choose the wrong order."], "caution": "The crystal's structure or ground state is in some doubt; see the notes after the results.", "structure": {"cell": {"a": 18.519, "b": 4.698, "c": 7.47}, "sites": [["Ce", "4c", 0.1406, 0.25, 0.0241], ["Au", "4c", 0.2164, 0.25, 0.5345], ["Au", "4c", 0.4629, 0.25, 0.742], ["In", "4c", 0.0657, 0.25, 0.4817], ["In", "4c", 0.3104, 0.25, 0.2352], ["In", "4c", 0.3155, 0.25, 0.8265], ["In", "4c", 0.4645, 0.25, 0.357]], "relaxed_in": "r²SCAN", "starting_structure": "a measured one from the Crystallography Open Database"}, "ground_state": {"method": "r²SCAN", "program": "dft", "energy_above_hull_meV_per_atom": 0, "magnetic_order": "ferrimagnetic", "kind_of_order_is_decided_in_this_method": false}, "notes_on_the_results": {"notes": ["The anisotropy is not settled, since the spins' response to spin–orbit coupling could not be solved.", "The remaining notes are on the crystal's structure and ground state.", "The magnetic order is undecided, since the lowest states are too close to rank with confidence."]}, "run_times": {"this_calculation": ["r²SCAN single point with force-theorem magnetic anisotropy, stopped by an error (28 atoms, 72 k-points, spin-polarised): 37 min on 16 vCPUs (Intel Xeon)."]}}